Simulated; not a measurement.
{"reaction": "[AuCl₃(H₂O)] + Cl⁻ ⇌ [AuCl₄]⁻ + H₂O", "what": "Binding of Cl⁻, to give Au(III) with 4 × chloride, at a net charge of −1", "ligand": {"name": "chloride", "as_a_neutral_molecule": "HCl", "SMILES_without_its_movable_protons,_and_with_its_donors_numbered": "[Cl-:1]"}, "about": "An equilibrium in water at 25 °C and infinite dilution, of the sort that decides what wet etches, cleans and polishes dissolve and keep in solution. A complex here has one central atom, and is given in its lowest form found, with whatever number of bound waters that has. Ions and ligands are crossed to fill series, so many of these species would really precipitate, polymerise or react further, or form too slowly to be seen, and none of that is considered.", "series": ["Binding of Cl⁻, to give M(III) with 4 × chloride, at a net charge of −1", "Binding of L, with a charge of −1, to give Au(III) with 4 × L, at a net charge of −1", "Binding of Cl⁻, to give Au(III) with n × chloride, at a net charge of +3 − n"], "method": {"solvent": "There are two models of the water, both inside a continuum. The fuller one gives each solute 12 explicit outer waters, beyond any that are bound to its centre. The other has no outer waters. The continuum has no hydrogen bonds, and hydrates small or highly charged ions too weakly, so without outer waters a reaction that neutralises charge is often too favourable by many powers of ten.", "structures": "The learned potential OrbMol-v2, with a cheap continuum and corrections from DFT, searched the number of bound waters, the donors, the protons' places, the shape and the conformation. The lowest forms were then relaxed in B3LYP-D4 by PySCF, in C-PCM water with SMD's radii, with def2-SVP on H to F, def2-TZVP on heavier atoms (less the main groups' f functions), and diffuse functions on N, chalcogens and halogens. They were ranked by their free energy in ωB97M-V, the main method, less 8 kJ/mol for each bound water, which is our estimate of its gain from outer waters. The lowest was given outer waters, as were any close second and any likely form with one or two more bound waters, which may last only among outer ones. The lowest of those was then taken, by that method and the potential's vibrations, or by DFT's own where those were in doubt. It's used in every method. The model with no outer waters uses the form from which that cluster was begun, which needn't be its own lowest. Except under its clusters, a species is described below as it is with no outer waters.", "outer_waters": "The learned potential searched about 250 arrangements of the outer waters on that form, and B3LYP-D4 relaxed the whole of the likeliest cluster in which the solute keeps its protons and ligands. Its vibrations are from one-sided differences of DFT's forces, less the potential's estimate of their anharmonic error. A solute X has the chemical potential of X(H₂O)₁₂, less that of (H₂O)₁₂ at a twelfth of the liquid's concentration. One minimum so stands for the liquid's many arrangements. Bound waters may come off as it relaxes, which leaves more than 12 outer ones, and those further ones are subtracted at water's own chemical potential. The solute's conformation isn't searched again among the waters, so it may keep an inner hydrogen bond that they would really open. A free ligand, or an ion with only water's ligands, usually has the mean of two or three independent searches. Any CCSD(T) value with outer waters is ωB97M-V's, plus what CCSD(T) changes in the reaction without them, in which each proton is for this counted as H₃O⁺ less H₂O. There is none if a species has another form among the waters.", "free_energies": "All methods share the terms for nuclear motion: a rigid rotor with B3LYP-D4's unscaled harmonic vibrations, from differences of its forces, with Grimme's free-rotor entropy for modes under about 100 cm⁻¹. Small imaginary wavenumbers, which waters' nearly free turns often give, count as real. The terms include the spin's multiplicity and the symmetry number, which for a complex and its clusters is that of its donors on the nearest ideal polyhedron, halved if it's chiral and its ligand isn't. A linear complex has the whole molecule's, if that is larger. Other forms, conformers and orbital degeneracy aren't counted. Solutes are at 1 mol/L, and water is the pure liquid.", "stand_ins": "So it searched again, with a closed-shell element standing in for the centre, for the forms and outer waters of [AuCl₄]⁻. DFT relaxed both results with the real element, and the second was taken if it was clearly lower or a new form.", "energies": "Final energies are single points by PySCF, in the def2-TZVPD basis with density fitting, in SMD's continuum of water at 25 °C, with SMD18's radii for Br and I and at least 2 Å for each metal. Elements past Kr have def2's scalar-relativistic core potentials, and there is no other relativity, no spin–orbit coupling and no counterpoise correction. The second continuum is C-PCM, with 1.2 times the van der Waals radii (1.32 Å for H, and at least 2.4 Å for metals) and no surface tensions. The values in a vacuum are on the same structures. There most ions with two or more negative charges don't bind their last electrons, which only the basis holds in. CCSD(T) is a composite estimate of its basis limit in a vacuum, with ωB97M-V's solvation energy added: Hartree–Fock in quadruple zeta, MP2's correlation extrapolated from triple and quadruple zeta (both by PySCF), and Psi4's DLPNO-CCSD(T) less its local MP2 in triple zeta, with its normal cut-offs, but for a tight one on pairs and looser ones on triples. The bases are jun-cc-pV(n+d)Z for H, B to F and Al to Cl, cc-pwCVnZ for the d block, and aug-cc-pwCVnZ less its highest diffuse shell for the heavier p block, with core potentials from Cu on. The d block's outer cores and the heavier p block's d shells are correlated, and other cores are frozen. On 14 small reactions of ours, the local approximation was 0.014 eV (0.6% of their mean size) from canonical CCSD(T) on average, and at most 0.04 eV (3%), and bound every complex a little too weakly.", "water": "With outer waters, a water molecule's chemical potential is the step from (H₂O)₁₂ to (H₂O)₁₃, by the means of about 16 searches of each. Without them, it's that of one molecule in the continuum, at 55.34 mol/L.", "properties": "Charges, spins and Wiberg's bond orders are of ωB97M-V's orbitals in SMD, in intrinsic atomic orbitals that are built on the free atoms' Hartree–Fock orbitals. The frontier levels are that calculation's too, where the lowest empty one is often a diffuse state, and the dipole is about the centre of mass.", "tests": "Of 464 species that were searched again with twice the starts, 13 came out over 14 kJ/mol lower with outer waters, which is 2.5 powers of ten in a constant, and 13 as much higher. The largest fall was 25 kJ/mol. Of 925 searches of outer waters on ions that had several, 1 ended over 25 kJ/mol above their middle one, or the lower of two. Such a stray is left out, but wouldn't be noticed in a complex with a ligand, which nearly always has only one. In 189 reactions with no outer waters, ωB97M-V/def2-QZVPPD was 2.9 kJ/mol from the main method on average (4.2% of their free energies' mean size). In 189 reactions with no outer waters, ωB97M-V by Psi4 was 0.9 kJ/mol from the main method on average (1.3% of their free energies' mean size).", "runs": "The runs below include those on rival forms, whose warnings needn't apply to the forms that are used."}, "results": [{"model": "with 12 outer waters", "equation": "[AuCl₃(H₂O)] + Cl⁻ ⇌ [AuCl₄]⁻ + H₂O", "known_error": "Against 553 binding constants that were measured, or follow from measured constants, ωB97M-V's values with 12 outer waters were 2.5 powers of ten off on average (50% of their mean size), with a mean error of +1.8. The other methods' average misses were: PBE0-D3(BJ) 3.3, r²SCAN-D4 2.9, CCSD(T) 2.5 (on 131). Between like-charged cases that differ only in the ion or the ligand, the 2741 changes were off by 67% of their measured mean size, and 92% of the 1754 of a power of ten or more had the right sign. Within one oxidation state, the 2708 changes were off by 67% of their measured mean size, and 92% of the 1736 of a power of ten or more had the right sign. The check of ωB97M-V, whose marks were 2 powers of ten, 50% and 85%, was missed. For the 270 with a ligand that we class, like this one, as binding by one donor, the mean error was +0.3, with a standard deviation of 1.9. For the 16 with this case's charges, the mean error was −0.1, with a standard deviation of 2.0. For the 39 with this ligand, the mean error was −1.0, with a standard deviation of 2.0. Too few have this ion to give an error for those.", "scatter": "Independent searches of one solute's outer waters scatter by about 6 kJ/mol, which here is a standard deviation of about 1.5 in the value.", "log₁₀ K of binding": {"ωB97M-V": 5.6, "PBE0-D3(BJ)": 4.6, "r²SCAN-D4": 3.9, "CCSD(T)": 6.9}, "agreement": "The 4 methods agree in sign, and span 3.0, or 54% of ωB97M-V's value. They share the structures and the model of the water, whose errors aren't in that spread."}, {"model": "with no outer waters", "equation": "[AuCl₃(H₂O)] + Cl⁻ ⇌ [AuCl₄]⁻ + H₂O", "known_error": "Against 553 binding constants that were measured, or follow from measured constants, ωB97M-V's values with no outer waters were 9.3 powers of ten off on average (185% of their mean size), with a mean error of +9.3. The other methods' average misses were: PBE0-D3(BJ) 10.0, r²SCAN-D4 10.1, LC-ωPBE-D3(BJ) 10.4, CCSD(T) 9.1 (on 188). Between like-charged cases that differ only in the ion or the ligand, the 2741 changes were off by 121% of their measured mean size, and 93% of the 1754 of a power of ten or more had the right sign. Within one oxidation state, the 2708 changes were off by 120% of their measured mean size, and 93% of the 1736 of a power of ten or more had the right sign. The check of ωB97M-V, whose marks were 2 powers of ten, 50% and 85%, was missed. For the 270 with a ligand that we class, like this one, as binding by one donor, the mean error was +6.9, with a standard deviation of 5.1. For the 16 with this case's charges, the mean error was +8.7, with a standard deviation of 4.2. For the 39 with this ligand, the mean error was +8.3, with a standard deviation of 4.2. Too few have this ion to give an error for those.", "log₁₀ K of binding": {"ωB97M-V": 16.4, "PBE0-D3(BJ)": 17.4, "r²SCAN-D4": 17.0, "LC-ωPBE-D3(BJ)": 16.6, "CCSD(T)": 17.6}, "agreement": "The 5 methods agree in sign, and span 1.2, or 7% of ωB97M-V's value. They share the structures and the model of the water, whose errors aren't in that spread.", "in_another_continuum": {"ωB97M-V in C-PCM": 14.9}}], "free_energy's_parts_kJ_per_mol": {"ωB97M-V energy in a vacuum": -222.9, "ωB97M-V SMD solvation": 133.0, "B3LYP-D4 nuclear motion, with spin and symmetry": -3.6, "total with no outer waters": -93.5, "ωB97M-V change to the model with outer waters": 61.4, "total with 12 outer waters": -32.1}, "species": [{"species": "[AuCl₃(H₂O)]", "spin": "singlet", "spins_tried": ["singlet"], "coordination_number": 4, "shape": "square planar", "opposite_each_other": ["Cl and Cl", "Cl and H₂O"], "bonds_to_the_centre": [{"donor": "Cl", "B3LYP-D4_lengths_Å": [2.274, 2.324, 2.325], "ωB97M-V_bond_orders": [0.61, 0.46, 0.46]}, {"donor": "H₂O", "B3LYP-D4_lengths_Å": [2.101], "ωB97M-V_bond_orders": [0.25]}], "ωB97M-V_charges_e": {"Au": 1.2, "Cl, on average": -0.47, "H₂O": 0.22}, "most_positive_proton": {"on": "O", "ωB97M-V_charge_e": 0.458, "B3LYP-D4_bond_length_Å": 0.978}, "ωB97M-V_levels_eV": {"highest filled": -10.664, "lowest empty": -2.489}, "ωB97M-V_dipole_D": 8.38, "ωB97M-V_SMD_solvation_energy_kJ_per_mol": -72.8, "CCSD_T1_diagnostic": 0.0142, "B3LYP-D4_zero_point_energy_kJ_per_mol": 76.5, "symmetry_number": 2, "searched": {"relaxations by the learned potential": 352, "constitutions ranked by DFT": 6, "forms that DFT began to relax": 3}, "its_clusters_with_outer_waters": [{"hydrogen_bonds_given_to_the_outer_waters": 2, "hydrogen_bonds_taken_from_them": 1, "ωB97M-V_charge_on_them_e": 0.21, "B3LYP-D4_bonds_to_the_centre_Å": {"Cl": [2.29, 2.327, 2.327], "H₂O": [2.059]}, "ωB97M-V_chemical_potential_less_that_with_no_outer_waters_kJ_per_mol": -1.5}]}, {"species": "Cl⁻", "spin": "singlet", "ωB97M-V_most_negative_donor's_charge_e": -1.0, "ωB97M-V_levels_eV": {"highest filled": -8.9, "lowest empty": 2.17}, "ωB97M-V_dipole_D": 0.0, "ωB97M-V_SMD_solvation_energy_kJ_per_mol": -269.7, "CCSD_T1_diagnostic": 0.0066, "B3LYP-D4_zero_point_energy_kJ_per_mol": 0.0, "symmetry_number": 1, "its_clusters_with_outer_waters": [{"hydrogen_bonds_given_to_the_outer_waters": 0, "hydrogen_bonds_taken_from_them": 4, "ωB97M-V_charge_on_them_e": -0.25, "ωB97M-V_chemical_potential_less_that_with_no_outer_waters_kJ_per_mol": -32.2}, {"hydrogen_bonds_given_to_the_outer_waters": 0, "hydrogen_bonds_taken_from_them": 4, "ωB97M-V_charge_on_them_e": -0.27, "ωB97M-V_chemical_potential_less_that_with_no_outer_waters_kJ_per_mol": -30.5}, {"hydrogen_bonds_given_to_the_outer_waters": 0, "hydrogen_bonds_taken_from_them": 4, "ωB97M-V_charge_on_them_e": -0.26, "ωB97M-V_chemical_potential_less_that_with_no_outer_waters_kJ_per_mol": -31.9}]}, {"species": "[AuCl₄]⁻", "spin": "singlet", "spins_tried": ["singlet"], "coordination_number": 4, "shape": "square planar", "bonds_to_the_centre": [{"donor": "Cl", "B3LYP-D4_lengths_Å": [2.334, 2.335, 2.335, 2.335], "ωB97M-V_bond_orders": [0.45, 0.45, 0.45, 0.45]}], "ωB97M-V_charges_e": {"Au": 1.1, "Cl, on average": -0.53}, "ωB97M-V_levels_eV": {"highest filled": -10.027, "lowest empty": -2.04}, "ωB97M-V_dipole_D": 0.01, "ωB97M-V_SMD_solvation_energy_kJ_per_mol": -178.7, "CCSD_T1_diagnostic": 0.0139, "B3LYP-D4_zero_point_energy_kJ_per_mol": 11.7, "B3LYP-D4_symmetric_stretch_of_the_bonds_to_the_centre_cm⁻¹": 321, "symmetry_number": 8, "searched": {"relaxations by the learned potential": 704, "constitutions ranked by DFT": 6, "forms that DFT began to relax": 4}, "B3LYP-D4_harmonic_wavenumbers_cm⁻¹": "80 129 153 154 154 299 321 330 330", "B3LYP-D4_atoms_Å": "Au 0.000 0.000 0.000; Cl 1.377 -1.044 1.570; Cl -1.380 1.044 -1.567; Cl -1.071 -2.033 -0.413; Cl 1.081 2.029 0.404", "its_clusters_with_outer_waters": [{"hydrogen_bonds_given_to_the_outer_waters": 0, "hydrogen_bonds_taken_from_them": 4, "ωB97M-V_charge_on_them_e": -0.13, "B3LYP-D4_bonds_to_the_centre_Å": {"Cl": [2.325, 2.333, 2.335, 2.34]}, "ωB97M-V_chemical_potential_less_that_with_no_outer_waters_kJ_per_mol": 19.2}], "the_first_cluster's_B3LYP-D4_atoms_Å": "Au 0.000 0.000 0.000; Cl -0.808 0.877 2.008; Cl 0.837 -0.907 -1.980; Cl -1.996 -1.151 -0.311; Cl 2.007 1.163 0.304; O 3.778 6.602 -1.139; H 3.080 7.209 -1.429; H 3.431 6.194 -0.310; O -0.761 1.786 -3.378; H -0.555 0.856 -3.187; H -1.506 2.016 -2.763; O 1.490 2.947 -2.446; H 0.643 2.569 -2.808; H 1.729 2.353 -1.712; O 5.362 2.609 -1.286; H 4.870 3.273 -1.848; H 6.300 2.728 -1.501; O 4.753 3.315 1.290; H 4.998 3.020 0.377; H 4.505 2.507 1.764; O -2.762 2.476 -1.669; H -2.352 2.957 -0.903; H -3.375 3.111 -2.070; O -1.572 3.713 0.441; H -0.739 4.133 0.097; H -1.276 2.971 0.997; O 3.921 4.353 -2.741; H 3.836 5.179 -2.207; H 3.031 3.946 -2.736; O 2.839 5.213 1.041; H 2.735 5.649 1.900; H 3.505 4.488 1.180; O 4.332 0.163 -2.067; H 3.549 0.062 -1.500; H 4.746 1.005 -1.761; O 3.086 1.311 -4.321; H 2.520 1.934 -3.828; H 3.559 0.835 -3.602; O 0.622 4.900 -0.624; H 1.380 4.973 -0.002; H 0.929 4.275 -1.319"}], "run_times": ["a search by a learned potential (OrbMol-v2, with a cheap continuum), with single points by B3LYP-D4 in C-PCM water in PySCF, 3 runs (3 to 10 atoms): 18 to 57 s each on 8 vCPUs (AMD EPYC, Intel Xeon).", "relaxation of the likeliest forms by B3LYP-D4 in C-PCM water, in PySCF, 4 runs (3 to 7 atoms): 17 to 105 s each on 4 vCPUs (AMD EPYC).", "a search by a learned potential (OrbMol-v2, with a cheap continuum), with single points and forces by B3LYP-D4 in C-PCM water in PySCF, 2 runs (8 to 10 atoms): 71 to 96 s each on 8 vCPUs (AMD EPYC, Intel Xeon).", "vibrations by B3LYP-D4 in C-PCM water, in PySCF, 3 runs (3 to 7 atoms): 5 to 144 s each on 4 vCPUs (AMD EPYC).", "def2-TZVPD single points in PySCF, in four functionals in SMD water, and in ωB97M-V also in C-PCM and a vacuum, 4 runs (1 to 7 atoms): 9 to 226 s each on 4 vCPUs (AMD EPYC).", "a search of outer waters by a learned potential (OrbMol-v2, with a cheap continuum), 5 runs (37 to 43 atoms): 419 to 685 s each on 32 vCPUs (AMD EPYC).", "relaxation with outer waters by B3LYP-D4 in C-PCM water, in PySCF, 6 runs (37 to 43 atoms): 310 to 1,566 s each on 16 vCPUs (AMD EPYC, Intel Xeon).", "vibrations with outer waters by B3LYP-D4 in C-PCM water, in PySCF, 6 runs (37 to 43 atoms): 642 to 1,865 s each on 32 vCPUs (AMD EPYC, Intel Xeon).", "def2-TZVPD single points in PySCF, in three functionals in SMD water, 2 runs (41 to 43 atoms): 788 to 810 s each on 16 vCPUs (AMD EPYC).", "single point by B3LYP-D4 in C-PCM water, in PySCF (1 atoms): 11 s on 4 vCPUs (AMD EPYC).", "def2-TZVPD single points in PySCF, in three functionals in SMD water, 3 runs (37 atoms): 535 to 639 s each on 8 vCPUs (AMD EPYC, Intel Xeon).", "a search by a learned potential (OrbMol-v2, with a cheap continuum and a closed-shell stand-in for the centre), with single points by B3LYP-D4 in C-PCM water in PySCF (5 atoms): 51 s on 8 vCPUs (AMD EPYC).", "a search by a learned potential (OrbMol-v2, with a cheap continuum and a closed-shell stand-in for the centre), with single points and forces by B3LYP-D4 in C-PCM water in PySCF (5 atoms): 68 s on 8 vCPUs (AMD EPYC).", "a search of outer waters by a learned potential (OrbMol-v2, with a cheap continuum), with a closed-shell stand-in for the centre (41 atoms): 461 s on 32 vCPUs (Intel Xeon)."]}